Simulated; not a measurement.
{"formula": "PrRu4P12", "space_group": "Im-3", "property": "relaxed structure and ground state", "method": {"name": "PBE", "program": "our DFT code", "in_general": "The crystal is relaxed with density functional theory in our DFT code, a plane-wave PAW code, using PBE, a GGA functional, with spin. DFT starts from a learned potential's guess (PET-MAD or PET-OMat) where that lies near the starting structure, and from the starting structure too where the guess goes far. A few collinear magnetic orders are tried wherever a moment survives, and the relaxation keeps the starting symmetry unless such an order lowers it. All this is at 0 K, for perfectly ordered crystals, without zero-point energy, spin–orbit coupling, a Hubbard U or long-range dispersion forces.", "caveats": ["Holding 4f in the core can leave false steps in formation energy against La and Lu, which keep it in the valence. We haven't measured them in PBE. A frozen 4f shell overstates the lanthanides' contraction. In our r²SCAN tests against measured cells, insulators' volumes were typically 2% too large with Pr or Nd and 1 to 2% too small with Dy to Tm, against 0.5% too large with Y, La or Lu.", "Our PAW files hold the 4f electrons of Pr in the core, as those of a trivalent ion, so its 4f moments and levels are left out unless a method treats that shell by name."]}, "notes": ["Pr is calculated as trivalent, with its 4f electrons held in the core, so their moment and levels are left out. Its PAW file is pslibrary's, regenerated by Quantum ESPRESSO 7.5's atomic code with an added f projector that was set by agreement with VASP.", "Holding 4f in the core can leave false steps in formation energy against La and Lu, which keep it in the valence. We haven't measured them in PBE. A frozen 4f shell overstates the lanthanides' contraction. In our r²SCAN tests against measured cells, insulators' volumes were typically 2% too large with Pr or Nd and 1 to 2% too small with Dy to Tm, against 0.5% too large with Y, La or Lu."], "values": {"volume_Å3_per_atom": 15.66, "density_g_per_cm3": 5.72, "formation_energy_eV_per_atom": -0.683, "band_gap_eV": 0.0, "magnetic_order_without_4f_moments": "none"}, "structure": {"cell": {"a": 8.105}, "sites": [["Pr", "2a", 0, 0, 0], ["Ru", "8c", 0.25, 0.25, 0.25], ["P", "24g", 0, 0.1441, 0.3577]], "relaxed_in": "PBE", "starting_structure": "a calculated one from the Materials Project", "before_relaxation": {"space_group": "Im-3", "cell": {"a": 8.072}, "sites": [["Pr", "2a", 0, 0, 0], ["Ru", "8c", 0.25, 0.25, 0.25], ["P", "24g", 0, 0.1434, 0.3584]]}}, "notes_on_the_results": {"notes": ["Relaxed PrRu₄P₁₂: space group Im-3, 17 atoms in the primitive cell, 15.66 Å³ per atom, 5.72 g/cm³", "Neighbours: Pr has 12 P at 3.13 Å and 8 Ru at 3.51 Å. Ru has 6 P at 2.37 Å and 2 Pr at 3.51 Å [RuP₆ octahedron, angles 82 to 98°]. P has 2 P at 2.31 and 2.34 Å, 2 Ru at 2.37 Å and 1 Pr at 3.13 Å.", "Formation energy: −0.683 eV per atom, from double hcp Pr (space group P6_3/mmc), hcp Ru (space group P6_3/mmc) and black P (space group Cmce; measured enthalpies usually start from red P or else from white P, which lies higher).", "Magnetism: no moments survive from a start with parallel spins. Pr's 4f moment is left out, since its 4f electrons are held in the core.", "Band gap (PBE): none, so it is a metal. The density of states at the Fermi level, averaged over about 0.1 eV, is 0.27 per eV per atom."]}, "run_times": {"this_calculation": ["The learned potential PET-OMat, first guess at the structure, which DFT may not use (17 atoms): 8 s on 4 vCPUs (AMD EPYC).", "Our DFT code, PBE single point, 4 runs (17 atoms): from 4 s (5×5×5 k-mesh, light settings) to 19 s (32 k-points, spin-polarised) on 4 vCPUs, summing to 39 s.", "Our DFT code, PBE relaxation (17 atoms, 6×6×6 k-mesh, 5 steps): 20 s on 16 vCPUs (Intel Xeon).", "Our DFT code, PBE single point with band energies (17 atoms, 6×6×6 k-mesh, bands at 57 k-points): 14 s on 4 vCPUs (AMD EPYC).", "Together these used 9.4 vCPU-minutes."]}}